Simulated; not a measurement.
{"formula": "YCoCuGe2", "space_group": "I-4m2", "property": "electric field gradients and quadrupole couplings", "method": {"name": "r²SCAN", "program": "dft", "known_error": "In our tests on 74 crystals, none a known magnet or with a U, 83 quadrupole couplings lay typically 10% from the measured ones, but small ones can be far off, and in four salts with nearly degenerate d orbitals Fe's Mössbauer splittings were mostly 1.6 to 3 times too large."}, "notes": ["The gradients are for atoms at rest. Vzz is the tensor's principal value of largest size. A coupling is the size of eQVzz/h, for the isotope's tabulated quadrupole moment Q (Stone, IAEA, INDC(NDS)-0833, 2021).", "The gradients are those of the magnetic state, whose order, uneven filling of the orbitals or slight distortion can give a site a gradient or an asymmetry that the structure's symmetry forbids. Where it makes a site's atoms differ, the largest is given. An NQR line leaves out the hyperfine field of that order, which would split it.", "The remaining notes are on the crystal's structure and ground state.", "r²SCAN puts the magnetic metals Cr, Fe and Co too low in energy beside many of their compounds, so one that has been made can seem unstable, most of all where that element is among its competing phases.", "r²SCAN can give a metal moments that are too large, or that the real one lacks, and can choose the wrong order."], "caution": "Some of these results are doubtful; see the notes after them.", "values": {"sites": {"Y": {"Vzz_1e21_V_per_m2": 0.12, "asymmetry": 0.0}, "Co": {"Vzz_1e21_V_per_m2": -3.45, "asymmetry": 0.0, "isotope": "59Co", "quadrupole_coupling_size_MHz": 35.1, "highest_NQR_line_MHz": 7.51}, "Cu": {"Vzz_1e21_V_per_m2": -0.54, "asymmetry": 0.0, "Vzz_axis": "along c", "isotope": "63Cu", "quadrupole_coupling_size_MHz": 2.87, "highest_NQR_line_MHz": 1.43}, "Ge": {"Vzz_1e21_V_per_m2": 5.98, "asymmetry": 0.33, "isotope": "73Ge", "quadrupole_coupling_size_MHz": 28.3, "highest_NQR_line_MHz": 4.68}}}, "structure": {"cell": {"a": 4.007, "c": 10.214}, "sites": [["Y", "2a", 0, 0, 0], ["Co", "2c", 0, 0.5, 0.25], ["Cu", "2d", 0, 0.5, 0.75], ["Ge", "4e", 0, 0, 0.378]], "relaxed_in": "r²SCAN", "starting_structure": "a calculated one from the Alexandria database"}, "ground_state": {"method": "r²SCAN", "program": "dft", "energy_above_hull_meV_per_atom": 25, "magnetic_order": "ferromagnetic", "kind_of_order_is_decided_in_this_method": false}, "notes_on_the_results": {"notes": ["By Löwdin's projections, Cu's d orbitals hold 9.68 electrons, and dxy + dx²−y² − (dxz + dyz)/2 − dz² is −0.01, with z along the axis of Vzz. These counts move charge from anions to cations, so they compare only between sites with like neighbours, and to about 0.03 electron. A positive imbalance makes Vzz more positive, but uneven p orbitals, which aren't counted, often outweigh it.", "At Y, Co and Ge, a coarser mesh of k-points may change the gradient by up to a quarter, or by 0.04 × 10²¹ V/m² where it is small.", "The remaining notes are on the crystal's structure and ground state.", "The magnetic order is undecided, since the lowest states are too close to rank with confidence."]}, "run_times": {"this_property": ["r²SCAN single point with electric field gradients (5 atoms, 4,800 k-points, spin-polarised): 85 s on 16 vCPUs (AMD EPYC).", "r²SCAN single point with electric field gradients (5 atoms, 2,304 k-points, spin-polarised): 2.0 min on 4 vCPUs (AMD EPYC).", "r²SCAN single point (5 atoms, 1,152 k-points, spin-polarised): 83 s on 4 vCPUs (AMD EPYC).", "Together these used 36 vCPU-minutes."]}}